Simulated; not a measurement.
{"formula": "TaGa2", "space_group": "I4_1/amd", "property": "orbital make-up of the electronic states", "method": {"name": "r²SCAN, with Löwdin's projections of the states", "program": "our DFT code", "known_error": "In our tests on 61 crystals, our DFT code and VASP agreed within 0.05 eV on a centre and 1 point on a share nine times in ten, but another choice of orbitals often changes a share by 10 to 60% of itself, and typically moves a centre by 0.1 eV, or by 0.3 for an early metal's d and 0.7 for a metal's p."}, "notes": ["Our DFT code projects the states on free atoms' orbitals, made orthogonal by Löwdin's method, and our own script averages over energy, so counts and shares are approximate.", "A shell's centre is the mean energy of the middle 80% of its filled states, over all its element's atoms, and its marks are the means around their 10% and 90% points. Its count includes its share of the bonds, so a formally empty shell has one too.", "Energies are from the Fermi level, and states are counted down to −17 eV. A shell may have gaps between its marks, so its centre is a mean and needn't be a level. Weight in a distant band can pull a mark far out, and the centre too.", "Densities of states are of both spins, and are converged to about 5%, except beside narrow peaks and in dips. Those at the Fermi level are averaged over about 0.1 eV, so beside a steep edge they take in its tail.", "The rest of the states lies in shells that aren't named, such as most elements' outer s, or in no orbital, as between the atoms. Most metals' empty p shells aren't projected on, so their neighbours' counts and shares take in part of that weight.", "These states are calculated without spin–orbit coupling, which would split Ta 5d."], "values": {"filled_shells": {"Ta 5d": {"electrons_per_atom": 4.2, "centre_eV": -2.83, "lower_mark_eV": -6.7, "upper_mark_eV": -0.7}, "Ga 4s": {"electrons_per_atom": 1.0, "centre_eV": -7.43, "lower_mark_eV": -10.8, "upper_mark_eV": -3.2}, "Ga 4p": {"electrons_per_atom": 2.1, "centre_eV": -4.43, "lower_mark_eV": -9.3, "upper_mark_eV": -1.5}}, "states_at_the_fermi_level_per_eV_per_atom": 0.25, "mean_states_per_eV_per_atom_in_ranges_from_the_fermi_level": {"−1.5 to 0 eV": 0.36, "−0.3 to 0 eV": 0.26, "0 to 0.3 eV": 0.29, "0 to 1.5 eV": 0.48}, "shares_at_the_fermi_level_percent": {"Ta 5d": 62, "Ga 4p": 27, "Ga 4s": 7, "the rest": 4}, "states_at_the_fermi_level_per_eV_per_atom_of_its_element": {"Ta 5d": 0.47, "Ga 4s": 0.026, "Ga 4p": 0.1}}, "structure": {"origin_choice": 2, "cell": {"a": 3.819, "c": 26.263}, "sites": [["Ta", "8e", 0, 0.25, 0.3026], ["Ga", "8e", 0, 0.25, 0.1252], ["Ga", "8e", 0, 0.25, 0.7833]], "relaxed_in": "r²SCAN", "starting_structure": "a calculated one from the Alexandria database"}, "ground_state": {"method": "r²SCAN", "program": "our DFT code", "energy_above_hull_meV_per_atom": 83, "magnetic_order": "none"}, "notes_on_the_results": {"notes": ["Within 1.5 eV of the Fermi level the density of states, per eV and atom and averaged over about 0.1 eV, is highest (0.77) at the upper end of that range. Within 1.5 eV of the Fermi level it is lowest (0.23) at −0.35 eV.", "The remaining notes are on the crystal's structure and ground state.", "Another structure of this formula, one from Alexandria in space group Cmcm, lies 60 meV per atom below the crystal."]}, "run_times": {"this_property": ["Our DFT code, r²SCAN single point with density of states (12 atoms, 9×9×9 k-mesh, 17×17×17 k-mesh for the density of states): 22 s on 16 vCPUs (AMD EPYC)."]}}